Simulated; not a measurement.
{"step": "Al(Me-amd)Cl2* → AlCl2* + Me-amd*", "abbreviations": {"Me-amd": "N,N'-dimethylacetamidinate, C4H9N2"}, "face": "Al₃Sc(111)", "about": "Part of a network of reactions for the thermal atomic layer deposition of Al3Sc on itself. The slab was cut from the crystal at rev-vdW-DF2's lattice (a = 4.094 Å), and is 7.3 Å thick, with its lowest 50% of atoms held and Al and Sc outermost. In rev-vdW-DF2 it had the lowest surface energy of 9 endings of 5 low-index faces that aren't polar, each in its smallest cell, at chemical potentials midway between those of the film's equilibria with its two neighbouring solids. In rev-vdW-DF2's tests of this slab with Cl, CO and an adatom, a finer k-mesh than the energies' moved an energy of adsorption by up to 0.03 eV (2.3%), a wider cell (where the site was the same) by 0.04 eV (2.8%), and more held layers by 0.11 eV (7.6%), where the percentages are of those energies' mean size.", "method": "Plane-wave PAW DFT in our DFT code. rev-vdW-DF2 made the structures and vibrations, from starts that learned potentials proposed, and r²SCAN+rVV10, optB88-vdW and RPBE are single points on those structures. optB88-vdW is close kin to rev-vdW-DF2, so their agreement shows little, and RPBE has no dispersion, so it binds large fragments too weakly. A star marks what is adsorbed. Each fragment is alone in its cell on a clean face, where a film that grows is crowded and rough. Energies are electronic, with no zero-point energy unless they say so. The slab is Al48Sc16, with its lowest 32 atoms held, in a cell of 1.16 nm² by 25 Å, with a dipole correction. Its k-mesh is 2×2 shifted for structures and 3×3 shifted for energies, which are extrapolated from a Gaussian smearing of 0.2 eV. Each energy had a search for lower electronic states. rev-vdW-DF2's also tested for a magnet, and the other methods have spin only where it found one. Wavenumbers are with the slab held still, so by the reduced mass the stretch of a bond to one of its atoms is too low, by up to about half where that atom is much the lighter. Reactants and products are each at their lowest found, and apart, from runs that aren't among those timed here. Free molecules and solids were relaxed in rev-vdW-DF2 too, in cells and meshes of their own, and each method has one cutoff for them and the slab. Atoms count as bonded within 1.22 times the sum of their covalent radii plus 0.1 Å, and hollows of different stacking aren't told apart.", "search": "The learned potential PET-MAD began 32 scans, and refined the lowest, which it also tried at 24 other places. Another learned potential climbed from 32 copies of the lowest tops. DFT tried 4 of the lowest paths, and a lower one may exist. Moves between sites and conformers are taken to be faster than the step. One calculator jumped between all these structures, which is the likely cause of any warning on its trajectory's energy.", "known_errors": ["Against 15 barriers of small molecules on Ru, Rh, Ir and NiAl, derived from measurements (three are those of functionals that match molecular beams, one of them RPBE), the mean absolute error was 0.41 eV (46% of the mean size) in rev-vdW-DF2, 0.50 (55%) in r²SCAN+rVV10, 0.35 (39%) in optB88-vdW and 0.16 (18%) in RPBE. On average rev-vdW-DF2 put the 7 from the gas 0.56 eV (77%) too low, the 5 splittings on the surface 0.29 eV (31%) too low and the 3 recombinations 0.28 eV (22%) too high. In rev-vdW-DF2, 29 differences between them of over 0.2 eV (0.87 on average) were 58% off, and 86% had the right sign. So rev-vdW-DF2 missed our pass mark (0.2 eV and 25%, with differences under 50% off and 85% right in sign). RPBE met it. Trends between faces are barely tested. No measured case had a halogen, a precursor or a large ligand, or was on Mo or a silicide.", "In all 26 whole reactions that were checked against tabulated enthalpies (of metal halides, carbonyls and RuO₄), all four methods put the way from the gaseous precursor to the film too far uphill, by a mean 1.6 to 1.9 eV a molecule (47% to 57% of the mean size). Their spread doesn't show this error, and how it's shared among the steps is unknown.", "A random 162 steps were searched again on PET-MAD alone, about three times as hard and from another seed. In rev-vdW-DF2 its top was over 0.1 eV lower (about 14% of a typical barrier) in 24, and that much higher in 11. Only 10 of the lower ones were converged saddles that lead to the products, and those were at most 0.5 eV lower.", "As a test of the program alone, VASP made r²SCAN+rVV10 single points on the same structures for 1099 steps of smaller fragments without spin. Its barriers differed from our DFT code's by a mean 0.004 eV (0.6% of their mean size), and by at most 0.03."], "outcome": "The top is a saddle that was converged on DFT's forces, with a negative curvature along its mode. DFT relaxations from its two sides gave the structures before and after it. Those could stop at 0.05 eV/Å, so either may be a shelf and no true minimum.", "top_above_the_reactants_eV": {"rev-vdW-DF2": 0.34, "r²SCAN+rVV10": 0.42, "optB88-vdW": 0.36, "RPBE": 0.46, "range": "0.12 eV, 30% of their mean size (0.08 eV without RPBE)"}, "top_above_the_free_molecule_eV": {"rev-vdW-DF2": -1.11, "r²SCAN+rVV10": -1.04, "optB88-vdW": -1.21, "RPBE": 0.51, "range": "1.72 eV, 178% of their mean size (0.17 eV without RPBE)", "signs": "differ, but only by RPBE's"}, "reaction_energy_eV": {"rev-vdW-DF2": -0.08, "r²SCAN+rVV10": -0.12, "optB88-vdW": -0.02, "RPBE": 0.27, "range": "0.39 eV, 318% of their mean size (0.10 eV without RPBE)", "signs": "differ, but only by RPBE's"}, "rates": {"about": "By transition-state theory, at kT/h over the highest in free energy of the top and the two sides, with no tunnelling, diffusion or count of equivalent paths. Where two fragments meet, a constant is per site, and is to be multiplied by both coverages. The adsorbate's atoms vibrate harmonically on a rigid slab, with imaginary modes and those under 50 cm⁻¹ raised to that, which understates the entropy of what is loosely bound.", "°C": [200, 300, 400], "forward": {"rev-vdW-DF2_zero_point_change_to_the_top_eV": -0.01, "rev-vdW-DF2_prefactor_over_the_top_at_300_°C_per_s": "1.3e+12", "log10_rate_constant_per_s": {"rev-vdW-DF2": [8.6, 9.2, 9.7], "r²SCAN+rVV10": [7.8, 8.6, 9.1], "optB88-vdW": [8.4, 9.0, 9.5], "RPBE": [7.4, 8.2, 8.8], "range": [1.2, 1.0, 0.9], "range_without_RPBE": [0.8, 0.6, 0.6]}}, "backward": {"rev-vdW-DF2_zero_point_change_to_the_top_eV": 0.05, "rev-vdW-DF2_prefactor_over_the_top_at_300_°C_per_s": "9.6e+12", "log10_rate_constant_per_s": {"rev-vdW-DF2": [8.0, 8.9, 9.5], "r²SCAN+rVV10": [6.7, 7.8, 8.6], "optB88-vdW": [8.4, 9.2, 9.7], "RPBE": [10.4, 10.9, 11.2], "range": [3.7, 3.1, 2.6], "range_without_RPBE": [1.7, 1.4, 1.1]}}, "from_the_gas": {"about": "Of an ideal gas that is trapped at every collision, and then either leaves or takes this step, on 15 sites a nm².", "collisions_per_site_and_s_at_10_Pa": [6000.0, 5400.0, 5000.0], "log10_chance_per_collision": {"rev-vdW-DF2": [0.0, 0.0, 0.0], "r²SCAN+rVV10": [0.0, 0.0, -0.1], "optB88-vdW": [0.0, 0.0, 0.0], "RPBE": [-12.6, -11.5, -10.7], "range": [12.6, 11.5, 10.7], "range_without_RPBE": [0.0, 0.0, 0.1]}}}, "in_rev-vdW-DF2": {"apart": {"Al(Me-amd)Cl2*": "Al to 1 Al and 1 Sc; N to 1 Sc; Cl to 1 Sc", "AlCl2*": "Al to 2 Al and 1 Sc; Cl to 1 Sc", "Me-amd*": "N to 1 Al and 1 Sc (×2); C to 1 Al and 1 Sc"}, "along_the_path": {"before": {"eV_against_the_top_on_the_structures_mesh": -0.25, "parting_Al1–N6_Å": 2.02, "bonded": "Al to 1 Al; N to 1 Al; N to 1 Sc; Cl to 1 Sc"}, "top": {"eV_against_the_top_on_the_structures_mesh": 0.0, "parting_Al1–N6_Å": 2.75, "bonded": "Al to 1 Al and 1 Sc; N to 1 Al; N to 1 Sc; Cl to 1 Sc"}, "after": {"eV_against_the_top_on_the_structures_mesh": -0.38, "parting_Al1–N6_Å": 4.21, "bonded": "Al to 2 Al and 1 Sc; N to 1 Al; N to 1 Sc; Cl to 1 Sc"}}, "at_the_top": {"bonds_to_the_slab_Å": {"Al1–Al(s)": [2.49], "Al1–Sc(s)": [3.1], "N6–Al(s)": [2.02], "N12–Sc(s)": [2.21], "Cl17–Sc(s)": [2.74]}, "own_bonds_Å": {"C2–N6": 1.48, "N6–C7": 1.37, "C7–C8": 1.5, "C7–N12": 1.32, "N12–C13": 1.47, "Al1–Cl17": 2.23, "Al1–Cl18": 2.14}, "bader_charge_e": -1.42, "bader_charges_e": {"Al1": 1.07, "C2": 0.3, "N6": -1.36, "C7": 0.99, "C8": 0.01, "N12": -1.22, "C13": 0.3, "Cl17": -0.84, "Cl18": -0.81}, "work_function_eV": {"clean": 4.43, "with_it": 3.96}, "d_band_centre_of_the_bonded_atoms_when_clean_eV": 1.95, "largest_move_of_a_slab_atom_Å": 0.33, "wavenumbers_cm-1": "138i 45 52 58 80 82 90 105 114 138 140 163 194 204 224 239 249 305 342 379 409 495 515 563 594 801 938 1003 1016 1067 1087 1099 1121 1131 1327 1356 1378 1400 1407 1418 1433 1440 1450 1458 1510 2890 2901 2943 2956 2960 2978 2984 3009 3080", "structure_Å": "Al1 0.00 0.00 2.10; C2 -3.24 -0.83 3.02; H3 -2.70 -0.96 3.97; H4 -4.32 -0.74 3.23; H5 -3.08 -1.74 2.42; N6 -2.73 0.32 2.24; C7 -2.67 1.53 2.89; C8 -3.04 1.59 4.35; H9 -3.09 2.62 4.71; H10 -2.31 1.05 4.96; H11 -4.02 1.12 4.51; N12 -2.28 2.59 2.21; C13 -2.04 3.83 2.94; H14 -1.33 3.69 3.77; H15 -2.98 4.29 3.32; H16 -1.59 4.57 2.26; Cl17 0.43 -2.12 2.68; Cl18 0.46 1.18 3.83; Sc(s) 0.98 -2.05 0.00; Al(s) -0.36 0.54 -0.30; Al(s) -3.23 0.32 0.28; Sc(s) -1.86 2.96 0.07"}}, "notes": ["No barrier was sought between the gas and its adsorbed state."], "doubts": ["Some of these results are doubtful; see the notes after them."], "notes_on_the_results": {"doubts": ["Al(Me-amd)Cl2* has a pose 0.14 eV lower in rev-vdW-DF2 that counts as broken, though its Al–Cl distance is only 3.10 Å, so its energy depends on where a bond is taken to end."]}, "run_times": ["a search for a fragment's poses with the learned potential PET-MAD (82 atoms): 1,018 s on 16 vCPUs (AMD EPYC).", "a search for a step's saddles with the learned potential PET-MAD (82 atoms): 1,281 s on 16 vCPUs (AMD EPYC).", "rev-vdW-DF2 search for a saddle and its ends in our DFT code, with the learned potential PET-MAD choosing the steps, 2 runs (82 atoms): 210 to 486 s each on 16 vCPUs (AMD EPYC).", "rev-vdW-DF2 relaxation of a slab in our DFT code (64 atoms): 17 s on 16 vCPUs (AMD EPYC).", "rev-vdW-DF2 single point on a slab in our DFT code, with a search for lower electronic states, 3 runs (64 to 82 atoms): 14 to 165 s each on 16 vCPUs (AMD EPYC).", "r²SCAN+rVV10 single point on a slab in our DFT code, with a search for lower electronic states, 2 runs (64 to 82 atoms): 59 to 66 s each on 16 vCPUs (AMD EPYC).", "optB88-vdW single point on a slab in our DFT code, with a search for lower electronic states, 2 runs (64 to 82 atoms): 23 to 26 s each on 16 vCPUs (AMD EPYC).", "RPBE single point on a slab in our DFT code, with a search for lower electronic states, 2 runs (64 to 82 atoms): 12 to 20 s each on 16 vCPUs (AMD EPYC).", "searches for saddles and their ends with a learned potential, and not DFT (82 atoms): 19 s on one shared H100.", "rev-vdW-DF2 force constants of an adsorbate by finite differences in our DFT code, 3 runs (82 atoms): 287 to 613 s each on 16 vCPUs (AMD EPYC)."]}